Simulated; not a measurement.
{"formula": "Rb2CrH5", "space_group": "P4/mmm", "property": "magnetocrystalline anisotropy and orbital moments", "method": {"name": "r²SCAN with spin–orbit coupling, in the projected form, by second variation", "program": "dft", "known_error": "On insulators with first-row d³ or high-spin d⁵ ions in our tests, it missed the measured anisotropy by up to 0.35 meV per magnetic atom. On eight of those in the DFT code, second variation missed by up to 0.13 meV, which was half of that crystal's measured value, and gave the wrong sign for one with a tiny anisotropy. r²SCAN has no unique form for spins that can tilt. On 60 random magnets with small cells, in the DFT code but with older PAW data and coarser k-meshes, the spin–orbit part in its multicollinear form, which we trust less, differed from the projected form's by a median of 21%, and had the other sign for 6. In the projected form, second variation came within 10% of self-consistent runs for 56 of the 58 of those that had both."}, "notes": ["The anisotropy is for 0 K, and includes the dipolar energy. We haven't tested the orbital moments against measurements.", "The remaining notes are on the crystal's structure and ground state.", "r²SCAN can choose the wrong magnetic order, or give one to a crystal that really has none."], "caution": "Some of these results are doubtful; see the notes after them.", "structure": {"cell": {"a": 6.297, "c": 3.646}, "sites": [["Rb", "2e", 0, 0.5, 0.5], ["Cr", "1a", 0, 0, 0], ["H", "1b", 0, 0, 0.5], ["H", "4j", 0.1951, 0.1951, 0]], "relaxed_in": "r²SCAN", "starting_structure": "a calculated one, made by putting other elements into a structure from the Materials Project or the Crystallography Open Database and relaxing it with the learned potential PET-OMat"}, "values": {"anisotropy_constant_MJ_per_m3": -0.039, "anisotropy_energy_meV_per_magnetic_atom": -0.036, "easy_plane_at_right_angles_to": "c", "direction_is_clear_of_the_known_error": false, "orbital_moments_μB": {"spins along c": {"Cr": -0.014}, "spins along a": {"Cr": -0.019}}}, "ground_state": {"method": "r²SCAN", "program": "dft", "energy_above_hull_meV_per_atom": 12, "magnetic_order": "antiferromagnetic"}, "notes_on_the_results": {"notes": ["In the calculated order, spins are opposed in all of the Cr–Cr pairs at 3.65 Å. The real crystal's pattern can be another.", "Spin–orbit coupling is added to the collinear state by second variation. In r²SCAN the spin moments within atomic spheres are Cr ±2.18 μB. Without spin–orbit coupling, and on a rough k-mesh, the gap is about 2.7 eV.", "The spins come out lying in the plane at right angles to c. Along c they cost 0.0356 meV per magnetic atom more, so K = −0.0395 MJ/m³. K is less than semilocal functionals usually miss by in an insulator, so which direction is easier isn't settled.", "In meV per magnetic atom, the energy along a less that along c is made of −0.0066 from spin–orbit coupling in second variation and −0.0290 from the dipolar fields between the atoms (without a sample's shape). Half the change in each element's spin–orbit energy is Rb +0.0013, Cr −0.0085, H +0.0000. That splits what two elements cause together equally between them, and would add up to the first part if second order were exact.", "Orbital moments are means over a site's atoms, projected on orthogonalised (Löwdin) atomic orbitals, in second variation, and positive where parallel to the atom's spin.", "The dipolar part is summed over the spin density of the run without spin–orbit coupling. It leaves out each atom's field on itself, taking an atom to be all the points that lie nearest to it. With touching spheres as the atoms, it would be −0.0226 meV per magnetic atom, in place of −0.0290.", "In its projected form, r²SCAN sees the spin density only along the direction that is being tested, so a tilt of the spins away from that direction has no exchange field.", "The finest k-mesh has 256 points, with a smearing of 0.05 eV. The directions are compared by their free energies at that smearing. The PAW data and the cutoff, of 561 eV, are the defaults of the DFT code.", "The remaining notes are on the crystal's structure and ground state.", "Without a U, the gap in r²SCAN of a compound with moments on an open d shell can be several times too narrow."]}, "run_times": {"this_property": ["r²SCAN single point (16 atoms, 32 k-points, spin-polarised): 11 s on 4 vCPUs (Intel Xeon).", "NumPy and SciPy, dipolar sum over the spin density: 10 s on 4 vCPUs (Intel Xeon).", "r²SCAN single point with force-theorem magnetic anisotropy, continued from the converged state, 2 runs (16 atoms, 32 k-points, spin-polarised): 34 s and 72 s (256-point k-mesh for the non-self-consistent bands) on 4 vCPUs (Intel Xeon).", "Together these used 8.5 vCPU-minutes."]}}